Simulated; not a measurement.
{"property": "adsorption energy", "adsorbate": "tBuOH", "adsorbate_name": "tert-butanol", "adsorbate_formula": "C4H10O", "surface": "bare α-Al₂O₃(0001)", "series": ["Adsorption of water and the alcohols, ROH, on bare α-Al₂O₃(0001), changing the group R", "Adsorption of tBuOH on bare oxides, changing the oxide", "Adsorption of tBuOH on α-Al₂O₃(0001), changing how the surface is ended"], "definition": "The energy of the slab with one adsorbate, less those of the relaxed clean slab and the free adsorbate, so that a negative one means binding. It has no zero-point, thermal or spin–orbit term.", "method": "Plane-wave PAW DFT, with a dipole correction and Gaussian smearing of 0.01 eV, extrapolated to none. r²SCAN+rVV10 relaxed the slabs at a cutoff of 570 eV with the Γ point. rev-vdW-DF2, RPBE-D3, HSE06-D3 and ωB97M-V are self-consistent single points on those structures, at 510 eV (570 for ωB97M-V). D3 is the dftd3 library's, with zero damping for RPBE and Becke–Johnson damping for HSE06. The free adsorbate is in a box, at Γ, relaxed from a conformer that the learned potential OrbMol chose. The DFT code's cutoffs are the middle of a smooth edge, and its single points have its search for lower electronic states. The slab's runs have no spin, and that with the adsorbate was tested for a magnetic state.", "slab": "The slab was cut from the bulk crystal, with 4 Al–O₃–Al layers, of which the lowest is held. Its back is bare and relaxed. Its cell has 56 Al and 84 O, and one adsorbate on one side, which is 0.73 per nm².", "search": "The learned potential PET-MAD with D3 and another learned potential proposed poses from 240 starts and 48 further moves. DFT took a few steps in 10 trials, and went on to relax 4. The search was for the whole molecule, and didn't look for its reactions, whose products may lie much lower. Starts were put in contact, so a barrier may lie between the gas and a structure here.", "known_errors": "Against 25 measured energies of small molecules on bare MgO, TiO₂ and ZnO, r²SCAN+rVV10 passed our check. It missed them by 0.12 eV on average (20% of their mean), always binding too strongly, and changes between like cases by 0.08 eV (23%). The other methods' errors in the energies were 9% in rev-vdW-DF2, 17% in RPBE-D3, 24% in HSE06-D3 and 19% in ωB97M-V. In 76 adsorptions of molecules on silicon and, less often, its oxide and nitride, mostly weak ones, the mean differences from our values corrected to CCSD(T) were 8% (0.05 eV) for r²SCAN+rVV10, 10% for rev-vdW-DF2, 12% for ωB97M-V, 15% for RPBE-D3 and 17% for HSE06-D3. In 70 random cases, two searches that were at least as thorough as this one differed by over 0.05 eV in five (by up to 1.2 eV, or about 50%), and in a sixth only one of them found a minimum with the molecule whole. So a lower structure is missed in a few per cent or more. In 25 cases, 1.3 to 2 times the area moved the energy by 0.02 eV on average (1%), and 0.19 at most. In 27 cases on nine crystalline faces, a slab half as thick again moved it by 0.01 eV on average (1%) and 0.08 at most, but on rutile TiO₂(110) the thickness moved it by up to 0.3 eV (12%).", "adsorption_energy_eV": {"r²SCAN+rVV10": -1.88, "rev-vdW-DF2": -1.69, "RPBE-D3": -1.65, "HSE06-D3": -1.93, "ωB97M-V": -1.89}, "agreement": "The 5 functionals agree on the sign. They span 0.28 eV, or 15% of r²SCAN+rVV10's value.", "log10_of_the_desorption_rate_per_s": {"about": "Only an estimate, which takes the binding energy for the barrier. Its prefactor of 1e16 per second is assumed, and could be off by two or three powers of ten. Each 0.1 eV of error in the energy is about another, and r²SCAN+rVV10 mostly binds too strongly, so the true rate is probably higher, and may lie outside the range. A reaction may come first.", "150 °C": {"r²SCAN+rVV10": -6, "range_over_the_functionals": [-7, -4]}, "300 °C": {"r²SCAN+rVV10": -1, "range_over_the_functionals": [-1, 1]}}, "in_r²SCAN+rVV10": {"geometry": {"about": "A bond here is a distance within 0.4 Å of the sum of two covalent radii, or 0.3 Å with H.", "binding": "Its O is bonded to 1 Al of the surface.", "bonds_to_the_surface": {"adsorbate O (which had bonds to 1 C and 1 H) to surface Al (which had bonds to 3 O)": {"ang": [1.88], "bond_index_ICOBI": [0.41]}}, "height_of_its_lowest_O_over_the_outermost_Al_and_O_ang": 2.26, "its_most_changed_bonds_free_and_adsorbed_ang": {"C–O": [[1.438, 1.493]]}, "angles_free_and_adsorbed_deg": {"at its bonded O": [[107.7], [110.6]]}, "largest_move_in_the_slab_but_for_H_ang": {"Al": 0.31}, "shortest_distance_to_its_periodic_images_ang": 8.33}, "parts_of_the_energy_eV": {"straining_the_slab": 0.32, "straining_the_adsorbate": 0.07, "joining_the_two_in_those_shapes": -2.27}, "rVV10's_term_within_the_whole_eV": -0.31, "bader_charges_e": {"net_on_the_adsorbate's_atoms": 0.01, "at_its_closest_bonds_before_and_after": {"adsorbate O (which had bonds to 1 C and 1 H)": [-1.11, -1.24], "surface Al (which had bonds to 3 O)": [2.55, 2.58]}}, "dipole_of_the_free_adsorbate_debye": 1.57, "shift_of_the_vacuum_level_on_adsorption_eV": -0.75, "structure": {"about": "In Å, from the slab's nearest atom, with z along the outward normal.", "cell_ang": [[12.576, 0.0, 0.0], [-6.288, 10.891, 0.0], [0.0, 0.0, 28.0]], "adsorbate": ["C 0.88 -1.74 2.61", "C 0.93 -0.26 2.90", "C 2.34 0.31 2.76", "C 0.29 0.10 4.22", "O 0.08 0.37 1.84", "H 1.42 -2.27 3.40", "H 1.34 -1.97 1.65", "H -0.15 -2.09 2.60", "H 2.73 0.12 1.76", "H 2.34 1.39 2.94", "H 2.99 -0.16 3.50", "H 0.27 1.19 4.37", "H -0.73 -0.28 4.27", "H 0.86 -0.34 5.04", "H 0.15 1.34 1.88"], "nearest_atoms_of_the_slab": ["Al 0.00 0.00 0.00", "O -0.27 1.63 -0.48", "O 0.62 -3.02 -0.45", "O 1.54 -0.59 -0.48", "O 4.20 0.10 -0.45", "O 3.18 -2.62 -0.45", "O 2.29 2.03 -0.43", "O -1.27 -1.05 -0.46", "Al 2.67 0.51 -1.32", "Al 4.49 -1.56 -0.39", "Al 1.78 -2.06 -1.60", "Al 0.90 -4.68 -0.38", "O 0.68 4.06 -0.45", "Al -0.89 -2.57 -1.31", "Al 0.89 2.57 -1.60", "Al 3.59 3.10 -0.39", "Al -1.79 2.05 -1.32", "O -2.91 0.96 -0.44"]}}, "orbital_levels_from_the_vacuum_eV": {"about": "A thin slab's edges differ from a thick crystal's, and may be those of either face. An empty level within 1.2 eV of the vacuum is left out.", "r²SCAN+rVV10": {"clean_slab_over_the_whole_zone": {"highest_filled": -6.63, "lowest_empty": -1.29}, "free_adsorbate": {"highest_filled": -6.47}, "with_the_adsorbate_on_the_mesh": {"highest_filled": -5.84, "shares_of_those_on_the_adsorbate": [0.0]}}, "HSE06": {"clean_slab_over_the_whole_zone": {"highest_filled": -7.37}, "free_adsorbate": {"highest_filled": -7.39}, "with_the_adsorbate_on_the_mesh": {"highest_filled": -6.6, "shares_of_those_on_the_adsorbate": [0.0]}}}, "runs_below": "They are those on the slab with its adsorbate, and any that ran out of memory. The references' had like inputs, and are left out with their warnings. The first steps were stopped after six on purpose, which the DFT code can call a failure.", "run_times": ["relaxations with a learned potential, and not DFT (155 atoms): 83 s on one shared H100.", "search for poses with the learned potential PET-MAD-S 1.6.0 and D3 (155 atoms): 1,088 s on 16 vCPUs (AMD EPYC).", "r²SCAN+rVV10 first steps from several poses in the DFT code, 3 runs (155 atoms): 144 to 302 s each on 8 vCPUs (AMD EPYC).", "r²SCAN+rVV10 relaxation, 4 runs (155 atoms): 134 to 411 s each on 8 vCPUs (AMD EPYC, Intel Xeon).", "r²SCAN+rVV10 single point, 2 runs (155 atoms): 81 to 232 s each on 8 vCPUs (AMD EPYC).", "rev-vdW-DF2 and RPBE single points (155 atoms): 46 s on 8 vCPUs (AMD EPYC).", "HSE06 single point (155 atoms): 14 s on one H200.", "ωB97M-V single point (155 atoms): 22 s on one H200."]}